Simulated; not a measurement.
{"formula": "CuRh2S4", "space_group": "Fd-3m", "property": "sound speeds, the Debye temperature, and rough estimates of the thermal conductivity", "method": {"name": "Christoffel's equation for sound, starting from the crystal as relaxed in rVV10", "program": "VASP 6.6.1", "run_in": "rVV10", "by_quantity": ["Debye temperature, longitudinal speed of sound, transverse speed of sound: rVV10, from the elastic constants"], "in_general": "The elastic constants, from strained cells in the ground state's own method, give the speeds and the Debye temperature. Cahill's model gives the conductivity of a glass, and Slack's formula a rough one for the crystal, with no scattering calculated and the anharmonicity guessed from Poisson's ratio. In our test on 51 measured crystals, with r²SCAN's elastic constants, Slack's was typically off by a factor of 2.6, either way. The ground state's own program gives the stresses. Our own scripts fit the elastic constants to them, and apply the published formulas."}, "values": {"longitudinal_sound_speed_of_a_polycrystal_in_km/s": 5.31, "shear_sound_speed_of_a_polycrystal_in_km/s": 2.48, "Debye_mean_of_the_sound_speeds_in_km/s": 2.79, "highest_sound_speed_in_any_direction_in_km/s": 5.42, "lowest_sound_speed_in_any_direction_in_km/s": 2.37, "acoustic_impedance_of_a_polycrystal_in_MRayl": 28.5, "Debye_temperature_from_the_elastic_constants_in_K": 320, "least_lattice_thermal_conductivity_at_300_K_by_Cahill's_model_in_W/(m_K)": 0.77, "lattice_thermal_conductivity_at_300_K_by_Slack's_formula_in_W/(m_K)": null}, "structure": {"origin_choice": 2, "cell": {"a": 9.946}, "sites": [["Cu", "8a", 0.125, 0.125, 0.125], ["Rh", "16d", 0.5, 0.5, 0.5], ["S", "32e", 0.2588, 0.2588, 0.2588]], "relaxed_in": "rVV10", "starting_structure": "a measured one from the Crystallography Open Database"}, "notes_on_the_results": {"notes": ["Sound, from the elastic constants by VASP's rVV10: in a polycrystal 5.31 km/s lengthwise and 2.48 in shear, from a bulk modulus of 107 GPa, a shear modulus of 33.1 GPa and a density of 5.37 g/cm³. Its acoustic impedance is 28.5 MRayl.", "The three waves' speeds in km/s are 5.42, 2.37 and 2.37 along a. Over all directions they range from 2.37 to 5.42.", "Debye temperature: 320 K, from a mean speed of 2.79 km/s, which is over the single crystal's directions and weights the slowest waves most.", "Cahill's model gives 0.77 W/(m K) at 300 K for the conductivity that its lattice would have as a glass, which is roughly the least that it could have.", "In rVV10 it is a metal, whose electrons carry and scatter heat, so Slack's estimate is left out."]}, "run_times": {"this_calculation": ["The learned potential PET-OMat, finite-difference Hessian to precondition DFT's relaxation, 2 runs (14 atoms): 9 to 10 s each on 4 vCPUs (Intel Xeon).", "VASP, rVV10 relaxation in a fixed cell for the elastic constants, 2 runs (14 atoms, 8×8×8 k-mesh, 4 steps): 18 to 20 min each on 16 vCPUs (Intel Xeon).", "Together these used 10 vCPU-hours."]}}